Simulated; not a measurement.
{"formula": "MgAgAu4", "space_group": "C2/m", "property": "surface energy and work function", "of": {"face": "(1 1 0)", "terminations": ["Au, with Ag at 0.69 Å beneath it as cut", "Au, with Mg at 0.68 Å beneath it as cut"]}, "method": {"name": "r²SCAN on a slab", "program": "dft", "known_error": "In our r²SCAN tests, work functions were 0.2 eV too low on average and up to 0.7 (37 faces of 16 crystals), and five elements' mean surface energies within 21% of measurement; compounds' are untested."}, "notes": ["The surface stress is rough: in our test on one face of a metal, it went from 0.8 to 1.9 N/m with the mesh and the thickness.", "The cut breaks 24.0 Au–Au (2.91 to 2.93 Å), 12.0 Ag–Au (2.89 to 2.96 Å), 12.0 Mg–Au (2.90 to 2.94 Å) and 4.0 Mg–Ag (2.91 Å) bonds per nm², for the two new faces together.", "The slab's two sides differ, so its energy and stress are their means, and any pair of numbers is in the order of the terminations.", "The slab is bare and stoichiometric. A learned potential (PET-OMat) chose its cut and starting positions, from which r²SCAN relaxed it, with its middle held. A reconstruction may have been missed, and no other thickness was tried.", "The values leave out spin–orbit coupling."], "structure": {"cell": {"a": 5.008, "b": 8.787, "c": 5.016, "beta": 108.99}, "sites": [["Mg", "2a", 0, 0, 0], ["Ag", "2d", 0, 0.5, 0.5], ["Au", "4g", 0, 0.3342, 0], ["Au", "4h", 0, 0.1631, 0.5]], "relaxed_in": "r²SCAN", "starting_structure": "a calculated one from the Alexandria database", "slab": {"atoms": 24, "thickness_A": 16.7, "surface_cell": {"a": 5.02, "b": 5.06, "gamma": 80.7}}}, "values": {"mean_surface_energy_J_per_m2": 1.04, "work_function_eV": [4.6, 4.39], "mean_tensile_surface_stress_averaged_over_directions_N_per_m": 1.3, "outer_atoms_move_out_from_slab_middle_A": [{"Au": -0.28}, {"Au": -0.18}]}, "ground_state": {"method": "r²SCAN", "program": "dft", "energy_above_hull_meV_per_atom": 35, "magnetic_order": "none"}, "notes_on_the_results": {"notes": ["Another cut of this face gives 1.05 J/m², as the mean of its two sides.", "Another cut of this face gives 1.07 J/m²."]}, "run_times": {"this_property": ["The learned potential PET-OMat, first guess at the structure, which DFT may not use (6 atoms): 12 s on 4 vCPUs (AMD EPYC).", "The learned potential PET-OMat, screening and relaxations of candidate slabs, 4 runs (at most 112 atoms): from 35 s (1 face) to 2.5 min (14 faces) on 16 vCPUs (AMD EPYC), summing to 4.5 min.", "r²SCAN relaxation in a fixed cell, 5 runs (cell with vacuum): from 21 s (18 atoms, 64 k-points, 3 steps) to 4.7 min (48 atoms, 30 k-points, 4 steps) on 16 vCPUs, summing to 8.1 min.", "r²SCAN single point, 10 runs: from 9 s (6 atoms, 1,694 k-points) to 3.1 min (48 atoms, 72 k-points, cell with vacuum) on 16 vCPUs, summing to 10 min.", "Together these used 6.1 vCPU-hours.", "These runs were for 5 cuts of its faces together."]}}